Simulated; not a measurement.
{"formula": "CuNb2O6", "space_group": "Pbcn", "property": "Bader charges", "method": {"name": "r²SCAN, with Bader's analysis of the density", "program": "our DFT code", "known_error": "In our tests on over 100 crystals, our DFT code's and VASP's mean charges of an element differed by 0.01 e in the median, and by about 0.3 e at most, in perchlorates, where our DFT code's match a calculation with all the electrons."}, "notes": ["Sites are numbered by element in the order of the structure's list, and are given only where an element's atoms differ by 0.05 e or more.", "A Bader charge is not an oxidation state: in a salt it's usually smaller, and in an alloy it also counts how the atoms share the space.", "Our own script averages the atoms' charges, and gives any maximum of the density on a bond between two like atoms of a non-metal or metalloid to those atoms.", "The remaining notes are on the crystal's structure and ground state.", "r²SCAN can choose the wrong magnetic order, or give one to a crystal that really has none."], "caution": "The crystal's structure or ground state is in some doubt; see the notes after the results.", "values": {"mean_charges_e": {"Cu": 1.31, "Nb": 2.84, "O": -1.17}, "charges_of_unlike_sites_e": {"O1": -1.07, "O2": -1.18, "O3": -1.25}, "mean_basin_volumes_Å3": {"Cu": 9.2, "Nb": 9.2, "O": 12.3}}, "structure": {"cell": {"a": 14.133, "b": 5.605, "c": 5.138}, "sites": [["Cu", "4c", 0, 0.1694, 0.25], ["Nb", "8d", 0.1594, 0.3151, 0.7106], ["O", "8d", 0.0843, 0.09, 0.8449], ["O", "8d", 0.0919, 0.399, 0.3918], ["O", "8d", 0.2408, 0.3687, 0.0366]], "relaxed_in": "r²SCAN", "starting_structure": "a measured one from the Crystallography Open Database"}, "ground_state": {"method": "r²SCAN", "program": "our DFT code", "energy_above_hull_meV_per_atom": 6, "magnetic_order": "antiferromagnetic"}, "notes_on_the_results": {"notes": ["The remaining notes are on the crystal's structure and ground state.", "Without a U, the gap in r²SCAN of a compound with moments on an open d shell can be several times too narrow."]}, "run_times": {"this_property": ["Our DFT code, r²SCAN single point with Bader charges (36 atoms, 100 k-points, spin-polarised): 75 s on 16 vCPUs (AMD EPYC)."]}}